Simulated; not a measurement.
{"formula": "YSc2Au4Zn", "space_group": "R-3m", "property": "plasma frequency and Fermi velocity", "method": {"name": "r²SCAN", "program": "The DFT code and BoltzTraP2 26.3.1", "known_error": "In our tests on 28 metals, its plasma frequencies missed the measured ones by 13% in the median and were mostly too high, most of all in the magnets Fe and FeSn, at 1.7 and 2.6 times the measured."}, "notes": ["BoltzTraP2 interpolated the bands from 1008 irreducible k-points. The sums over the Fermi surface are at 300 K, without spin–orbit coupling. The plasma frequency is Drude's, unscreened. All electrons are taken to have one mean free path λ, which isn't calculated. Correlations that make electrons heavier are left out."], "values": {"plasma_frequency_eV": 3.54, "rms_fermi_velocity_1e5_m_per_s": 5.1, "resistivity_times_mean_free_path_1e-16_ohm_m2": 21.5, "lowest_plasma_frequency_eV": 3.34, "highest_plasma_frequency_eV": 3.91, "resistivity_times_mean_free_path_along_best_axis_1e-16_ohm_m2": 18.5, "resistivity_times_mean_free_path_along_worst_axis_1e-16_ohm_m2": 23.3}, "structure": {"cell": {"a": 4.681, "c": 24.827}, "sites": [["Y", "3a", 0, 0, 0], ["Sc", "6c", 0, 0, 0.2392], ["Au", "6c", 0, 0, 0.1228], ["Au", "6c", 0, 0, 0.3916], ["Zn", "3b", 0, 0, 0.5]], "relaxed_in": "r²SCAN", "starting_structure": "a calculated one from the Alexandria database"}, "ground_state": {"method": "r²SCAN", "program": "dft", "energy_above_hull_meV_per_atom": 78, "magnetic_order": "none"}, "notes_on_the_results": {"notes": ["The plasma frequency is 3.34 eV in the ab plane and 3.91 along c, with a root mean square of 3.54. On their own k-mesh, these sums have 0.36 states per eV and atom at the Fermi level.", "The resistivity times λ is 23.3 × 10⁻¹⁶ Ω m² in the ab plane and 18.5 along c, with a harmonic mean of 21.5."]}, "run_times": {"this_property": ["r²SCAN single point with band energies (8 atoms, 338 k-points, bands at 58 k-points): 16 s on 4 vCPUs (AMD EPYC).", "r²SCAN single point with band energies, 6 runs (8 atoms, 338 k-points): from 9 s (bands at 144 k-points) to 36 s (bands at 320 k-points) on 16 vCPUs, summing to 1.9 min.", "BoltzTraP2, band interpolation and Boltzmann transport, 4 runs (8 atoms, 5 bands): from 4 s (58 irreducible k-points) to 10 s (1,008 irreducible k-points) on 4 vCPUs (AMD EPYC), summing to 25 s.", "Together these used 33 vCPU-minutes."]}}